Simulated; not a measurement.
{"formula": "Sr2Zn2Ge", "space_group": "C2/m", "property": "relaxed structure and formation energy", "method": {"name": "r²SCAN", "program": "dft", "known_error": "On alloys and other crystals with few anions or none in our tests, it missed measured formation enthalpies by 0.05 eV per atom and volumes by 1.5% on average. Its competing phases and elements may have used any of our builds. Put on one zero, their energies agreed within 0.13 meV per atom in nine of ten, but about one magnetic run in fifty ended in another state."}, "notes": ["A learned potential took the relaxation's first steps, and DFT finished it. No distortion of lower symmetry was looked for, except any that an order of spins or orbitals brings, so the crystal may be unstable against one.", "The hull is built from a list of measured and predicted phases of these elements, in the same method. Most of those were relaxed by a learned potential and then loosely by DFT, which in a few left the potential's cell as it was.", "The states at the Fermi level are averaged over about 0.1 eV.", "A label such as Sr1 counts that element's sites, in the structure's order.", "The formation energy is relative to fcc Sr (ferromagnetic in r²SCAN, unlike the real metal; the moments lower that metal by about 8 meV per Sr atom), hcp Zn and diamond Ge.", "Our list of phases has no other structure of this formula, so none was compared."], "structure": {"cell": {"a": 11.699, "b": 4.366, "c": 11.765, "beta": 115.64}, "sites": [["Sr", "4i", 0.0998, 0, 0.3922], ["Sr", "4i", 0.2986, 0, 0.8642], ["Zn", "4i", 0.0347, 0, 0.9115], ["Zn", "4i", 0.3939, 0, 0.3862], ["Ge", "4i", 0.4301, 0, 0.1819]], "relaxed_in": "r²SCAN", "before_relaxation": {"source": "a calculated one from the Alexandria database", "space_group": "C2/m", "cell": {"a": 11.736, "b": 4.416, "c": 11.887, "beta": 116.22}, "sites": [["Sr", "4i", 0.0988, 0, 0.3927], ["Sr", "4i", 0.3, 0, 0.8629], ["Zn", "4i", 0.0372, 0, 0.9127], ["Zn", "4i", 0.3901, 0, 0.3858], ["Ge", "4i", 0.4282, 0, 0.1817]]}}, "values": {"formation_energy_eV_per_atom": -0.433, "energy_above_hull_meV_per_atom": 57, "cohesive_energy_eV_per_atom": 2.52, "band_gap_eV": 0.0, "states_at_fermi_level_per_eV_per_atom": 0.37, "unenhanced_sommerfeld_coefficient_mJ_per_K2_per_mol_of_atoms": 0.87, "density_g_per_cm3": 4.64, "volume_Å3_per_atom": 27.09, "magnetic_order": "none", "dimensions_of_bonding": 3, "is_polar": false, "nearest_neighbours_Å": {"Zn–Zn": 2.54, "Zn–Ge": 2.56, "Sr–Zn": 3.22, "Sr–Ge": 3.25}, "neighbours": {"Sr1": "6 Zn at 3.22 to 3.47 Å, 2 Ge at 3.25 Å and 2 Sr at 3.98 Å", "Sr2": "4 Ge (2 at 3.31, 1 at 3.37 and 1 at 3.44 Å) and 7 Zn (2 at 3.33, 3 at 3.37 and 2 at 3.57 Å)", "Zn1": "1 Zn at 2.54 Å, 2 Ge at 2.56 Å and 6 Sr (1 at 3.22, 2 at 3.33 and 3 at 3.37 Å)", "Zn2": "1 Ge at 2.61 Å, 1 Zn at 2.75 Å (Ge–Zn–Zn 117°) and 7 Sr at 3.23 to 3.57 Å", "Ge": "3 Zn (2 at 2.56 and 1 at 2.61 Å) and 6 Sr at 3.25 to 3.44 Å"}, "lowest_mixture_of_other_formulas": [{"formula": "Sr2Ge", "space_group": "Pnma", "share_of_atoms": 0.4, "formation_energy_eV_per_atom": -0.649, "structure_is_from": "the Materials Project"}, {"formula": "SrZn5", "space_group": "Pnma", "share_of_atoms": 0.4, "formation_energy_eV_per_atom": -0.26, "structure_is_from": "the Materials Project"}, {"formula": "SrZnGe", "space_group": "P6_3/mmc", "share_of_atoms": 0.2, "formation_energy_eV_per_atom": -0.63, "structure_is_by_analogy": true}], "energy_above_that_mixture_meV_per_atom": 57}, "notes_on_the_results": {"notes": ["The relaxed crystal is itself among the listed phases, one from Alexandria.", "No lower state came from starting with parallel spins."]}, "run_times": {"relaxation_and_ground_state": ["The learned potential PET-MAD, first guess at the structure, which DFT may not use (10 atoms): 11 s on 4 vCPUs (AMD EPYC).", "r²SCAN single point, 2 runs (10 atoms): 12 s (135 k-points, light settings) and 25 s (40 k-points, spin-polarised) on 4 vCPUs (AMD EPYC).", "r²SCAN single point, 3 runs (10 atoms): from 9 s (135 k-points, spin-polarised, light settings) to 11 s (400 k-points) on 16 vCPUs (AMD EPYC), summing to 31 s.", "r²SCAN relaxation (10 atoms, 180 k-points, 5 steps): 15 s on 16 vCPUs (AMD EPYC).", "r²SCAN single point with band energies (10 atoms, 200 k-points, bands at 278 k-points): 20 s on 16 vCPUs (AMD EPYC).", "Together these used 21 vCPU-minutes."]}}